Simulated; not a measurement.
{"formula": "Cd4SiS6", "space_group": "Cc", "property": "surface energy and band edges", "of": {"face": "(1 1 -1)", "terminations": ["0.5 Cd (out of Cd2S2), with Cd2S4 at 1.99 Å beneath it as cut", "Cd1.5S2 (out of Cd2S2), with Cd at 0.35 Å beneath it as cut"]}, "method": {"name": "r²SCAN on a slab", "program": "dft"}, "notes": ["The cut shares one plane's atoms unevenly between the two sides, and a face that ends in a whole plane can have very different values.", "The slab's two sides differ, so its energy and stress are their means, and any pair of numbers is in the order of the terminations.", "The slab is bare and stoichiometric. A learned potential (PET-OMat) chose its cut.", "The remaining notes are on the crystal's structure and ground state.", "The gap in r²SCAN is typically 20 to 30% too narrow, by our tests."], "caution": "Some of these results are doubtful; see the notes after them.", "values": {"mean_surface_energy_J_per_m2": null, "ionisation_energy_eV": null, "electron_affinity_eV": null}, "structure": {"cell": {"a": 12.432, "b": 7.097, "c": 12.457, "beta": 110.54}, "sites": [["Cd", "4a", 0, 0.0774, 0], ["Cd", "4a", 0.1319, 0.3023, 0.3446], ["Cd", "4a", 0.3167, 0.3879, 0.6926], ["Cd", "4a", 0.3441, 0.1056, 0.0043], ["Si", "4a", 0.0674, 0.23, 0.7549], ["S", "4a", 0.1116, 0.4719, 0.6768], ["S", "4a", 0.1373, 0.0131, 0.2068], ["S", "4a", 0.1405, 0.2703, 0.9354], ["S", "4a", 0.3222, 0.2485, 0.507], ["S", "4a", 0.3863, 0.2617, 0.2031], ["S", "4a", 0.4485, 0.2707, 0.8862]], "relaxed_in": "r²SCAN", "starting_structure": "a measured one from the Crystallography Open Database", "slab": {"atoms": 132, "thickness_A": 17.5, "surface_cell": {"a": 12.33, "b": 14.32, "gamma": 89.3}}}, "ground_state": {"method": "r²SCAN", "program": "dft", "energy_above_hull_meV_per_atom": 0, "magnetic_order": "none"}, "notes_on_the_results": {"notes": ["As cut, the slab has an electric field inside, from a polar cut or from charge that passes between its sides, and it wasn't relaxed. Another termination of this face needn't have one. Such a field tilts a slab's levels, and makes its energy depend on its thickness. So its figures are unreliable, and none is given as a value.", "The cut breaks 7.9 Cd–S (2.53 to 2.69 Å) bonds per nm², besides 0.6 Cd–S (3.23 Å) contacts, for the two new faces together."], "on_the_method": {"known_error": "None applies, since it gives no value."}}, "run_times": {"this_property": ["The learned potential PET-OMat, first guess at the structure, which DFT may not use (22 atoms): 12 s on 4 vCPUs (AMD EPYC).", "The learned potential PET-OMat, screening and relaxations of candidate slabs, 6 runs (at most 128 atoms): from 73 s (1 face) to 5.8 min (14 faces) on 16 vCPUs, summing to 22 min.", "r²SCAN single point, 30 runs: from 15 s (44 atoms, 20 k-points) to 6.5 min (132 atoms, 20 k-points, cell with vacuum) on 16 vCPUs (AMD EPYC), summing to 61 min.", "r²SCAN single point, 6 runs (22 atoms): from 36 s (24 k-points) to 67 s (30 k-points) on 4 vCPUs (Intel Xeon), summing to 5.1 min.", "r²SCAN single point with band energies, 2 runs (22 atoms, bands at 1 k-point): 30 s (15 k-points) and 44 s (24 k-points) on 4 vCPUs (Intel Xeon).", "HSE06 single point (22 atoms, 24 k-points): 34 s on 32 vCPUs (Intel Xeon).", "Together these used 23 vCPU-hours.", "These runs were for 9 cuts of its faces together."]}}